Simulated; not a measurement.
{"formula": "Ni3V2O8", "space_group": "Cmce", "property": "the elastic constants, and the bulk, shear and Young's moduli", "method": {"name": "small strains, starting from the crystal as relaxed in vdW-DF3-opt2", "program": "VASP 6.6.1", "run_in": "vdW-DF3-opt2", "as_run": ["VASP strained the relaxed crystal, in vdW-DF3-opt2."], "in_general": "The cell is strained slightly along each independent direction, its atoms are relaxed, and the elastic constants are read from the stresses, in the ground state's own method and magnetic order. The moduli are Hill's means for a dense polycrystal at 0 K. They say how a perfect crystal gives at first, and nothing of when it yields or breaks. Our DFT code, VASP or ABINIT gives the forces and stresses, and our own scripts fit the constants to them. Outside our DFT code they also relax the atoms, and they correct VASP's stress for its cutoff."}, "notes": ["VASP strained the relaxed crystal, in vdW-DF3-opt2."], "structure": {"cell": {"a": 5.86, "b": 11.379, "c": 8.171}, "sites": [["Ni", "4a", 0, 0, 0], ["Ni", "8e", 0.25, 0.1299, 0.25], ["V", "8f", 0, 0.1252, 0.6179], ["O", "8f", 0, 0.0001, 0.246], ["O", "8f", 0, 0.2468, 0.2331], ["O", "16g", 0.2392, 0.1185, 0.4963]], "relaxed_in": "vdW-DF3-opt2", "starting_structure": "a measured one from the Crystallography Open Database"}, "values": {"bulk_modulus_in_GPa": 140, "shear_modulus_in_GPa": 65, "Young's_modulus_in_GPa": 169}, "notes_on_the_results": {"notes": ["Elastic constants in GPa (atoms relaxed under strains of about 1%, x along a and y in the plane of a and b, averaged over magnetic domains): C₁₁ = 221, C₁₂ = 98.3, C₁₃ = 94.4, C₂₂ = 240, C₂₃ = 95.9, C₃₃ = 225, C₄₄ = 59.3, C₅₅ = 69.9, C₆₆ = 63.9.", "A polycrystal, by Hill's mean: bulk modulus 140 GPa, shear modulus 65.0 GPa, Young's modulus 169 GPa, Poisson's ratio 0.30."]}, "run_times": {"this_calculation": ["The learned potential PET-OMat, finite-difference Hessian to precondition DFT's relaxation, 9 runs (26 atoms): 12 to 19 s each on 4 vCPUs (AMD EPYC), summing to 2.5 min.", "VASP, vdW-DF3-opt2 relaxation in a fixed cell for the elastic constants, 9 runs (26 atoms, 210 k-points, spin-polarised): from 32 min (2 steps) to 2.0 h (4 steps) on 32 vCPUs, summing to 12 h.", "Together these used 372 vCPU-hours."]}}